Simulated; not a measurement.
{"title": "H* + H* → H₂(g), at two neighbouring top atoms (Ge–H and Ge–H) on H-covered Ge(111)", "sort": "recombinative desorption", "process": "epitaxy on Ge from the vapour, or its doping, pretreatment or contamination", "equation": "H* + H* → H₂(g)", "surface": "H-covered Ge(111): unreconstructed. Each dangling bond bears H. The site is two neighbouring top atoms (Ge and Ge), which each bear H. In the equation, * marks a group on the surface.", "series": [{"series": "recombinative desorption, as the crystal changes (reaction: H* + H* → H₂(g); face: (111); cover of the other sites: H; site: two neighbouring top atoms)", "what_changes": "the crystal", "here": "Ge, at two neighbouring top atoms (Ge–H and Ge–H)"}, {"series": "recombinative desorption, as the face changes (reaction: H* + H* → H₂(g); crystal: Ge; cover of the other sites: H)", "what_changes": "the face", "here": "(111), at two neighbouring top atoms (Ge–H and Ge–H)"}, {"series": "recombinative desorption, as the reaction changes (crystal: Ge; face: (111); cover of the other sites: H; site: two neighbouring top atoms)", "what_changes": "the reaction", "here": "H* + H* → H₂(g), at two neighbouring top atoms (Ge–H and Ge–H)"}, {"series": "recombinative desorption, as the site's atoms change (reaction: H* + H* → H₂(g); crystal: Ge; face: (111); cover of the other sites: H; site: two neighbouring top atoms)", "what_changes": "the site's atoms", "here": "at two neighbouring top atoms (Ge–H and Ge–H)"}], "method": {"slab": "The slab has 8 atomic layers, and was built at the bulk's r²SCAN+rVV10 lattice constants. Its lowest two layers are held, as is the underside's ending of H. The top's reconstruction and cover were chosen, and weren't tested against others. For this record DFT relaxed all but the 27 held atoms of the slab's 90 (Ge₇₂H₁₈), in a periodic cell of 12.00 by 12.00 Å at 120° (1.25 nm²) that is 27.5 Å high.", "dft": "Plane-wave PAW DFT in our DFT code, with a cutoff of 510 eV (around which the plane waves fade out), a 2×2 mesh of k-points shifted from Γ by 0.5 and 0.5 of a step, Gaussian smearing of 0.02 eV and a dipole correction. Each gas is one molecule in a box, at the same cutoff. Structures were converged on r²SCAN+rVV10's own forces, to 0.03 eV/Å unless a doubt says otherwise, by our optimiser, in which a learned potential only chooses the next point. Each energy is then a single point with a search for lower electronic states, magnetic ones included. The values in HSE06-D3(BJ), rev-vdW-DF2 and RPBE are such single points on r²SCAN+rVV10's structures, and not those methods' own minima or saddles. RPBE has no dispersion term, so can put a state that dispersion binds, as it does a large adsorbed molecule, far too high.", "search": "Paths were searched with the potential PET-MAD (PET-MAD-S 1.6, learned from r²SCAN without spin), with D3(BJ) added. From 1 choice of reacting atoms it relaxed 95 poses with the bonds half made, tried to climb from 1 of them to saddles, and drove the bonds from 10 other starts, and found 11 paths, repeats included. One of the lowest paths was then tried in DFT. Each saddle has a negative curvature in DFT, and was followed down on both sides. A lower path, or another reaction altogether, may exist.", "zero_point_terms": "They are harmonic, from the vibrations of 9 atoms at and around the reacting bonds, with all the others held. Each is for r²SCAN+rVV10's own states, and needn't suit a method whose value is between others."}, "known_errors": ["This sort of step missed our check against measurements. Against 6 measured barriers to the desorption of H₂ from Si, Ge and diamond, and of HCl and HBr from Ge, with zero-point terms added and the lowest of our mechanisms for each, r²SCAN+rVV10 was off by 0.33 eV on average (15% of their mean size), and too high in 4. On the same structures the error was 0.34 eV (15%) in HSE06-D3(BJ), 0.43 eV (19%) in rev-vdW-DF2, 0.49 eV (21%) in RPBE. Of 8 differences over 0.3 eV between those cases, r²SCAN+rVV10 had the right sign in 8, and was off by 0.63 eV (39%) on average. Most of the references rest on desorption peaks with an assumed prefactor, and are uncertain by about 15%. The largest misses, on diamond, are each for one mechanism. ", "In 94 random steps of this kind, a second search with two to four times the tries found a path more than 0.1 eV lower, or one with no barrier, in 6, where barriers averaged 1.0 eV. Six slower ones hadn't ended, and neither search can find a mechanism that wasn't among its routes.", "On our structures, mostly of non-metals, VASP's single points repeated 133 of r²SCAN+rVV10's barriers to 0.008 eV on average (1% of their mean size), and 159 reaction energies to 0.012 eV (1%). A finer k-mesh moved such values by under 0.01 eV on average (under 1%), and by 0.17 eV at most.", "Energies are electronic ones, extrapolated to no smearing, with no zero-point, thermal or entropy terms and no spin–orbit coupling. They hold for this slab and coverage, and the slab's size wasn't varied for this case."], "reacting_bonds": {"site_and_mechanism": "the two groups join and leave", "bonds_to_form": ["H89–H90"], "bonds_to_break": ["Ge5–H89", "Ge1–H90"]}, "outcome": "One saddle was found on the path.", "values": [{"quantity": "barrier", "definition": "The energy of the saddle less that of the surface before the step.", "eV": {"r²SCAN+rVV10": 1.77, "HSE06-D3(BJ)": 1.86, "rev-vdW-DF2": 1.44, "RPBE": 1.52}, "agreement": "The slab's 3 methods with dispersion span 0.42 eV, or 24% of r²SCAN+rVV10's value.", "zero_point_term_to_add_eV": {"r²SCAN+rVV10": -0.07}}, {"quantity": "reverse barrier", "definition": "The energy of the saddle less that of the path's end.", "eV": {"r²SCAN+rVV10": 0.14, "HSE06-D3(BJ)": 0.19, "rev-vdW-DF2": 0.06, "RPBE": 0.18}, "agreement": "The slab's 3 methods with dispersion span 0.13 eV, or 93% of r²SCAN+rVV10's value.", "zero_point_term_to_add_eV": {"r²SCAN+rVV10": 0.02}}, {"quantity": "reaction energy", "definition": "The energy of the products apart less that of the surface before the step. It's negative where the step releases energy. The surface after is the lowest of 3 relaxed forms.", "eV": {"r²SCAN+rVV10": 1.65, "HSE06-D3(BJ)": 1.7, "rev-vdW-DF2": 1.17, "RPBE": 1.07}, "agreement": "The slab's 3 methods with dispersion agree on the sign, and span 0.53 eV, or 32% of r²SCAN+rVV10's value. RPBE, without dispersion, has the same sign as r²SCAN+rVV10.", "zero_point_term_to_add_eV": {"r²SCAN+rVV10": -0.14}}, {"quantity": "reaction energy before anything leaves", "definition": "The energy of the path's end less that of the surface before the step.", "eV": {"r²SCAN+rVV10": 1.62, "HSE06-D3(BJ)": 1.67, "rev-vdW-DF2": 1.38, "RPBE": 1.35}, "agreement": "The slab's 3 methods with dispersion agree on the sign, and span 0.29 eV, or 18% of r²SCAN+rVV10's value. RPBE, without dispersion, has the same sign as r²SCAN+rVV10.", "zero_point_term_to_add_eV": {"r²SCAN+rVV10": -0.09}}, {"quantity": "desorption energy of what leaves", "definition": "The energy of the products apart less that of the path's end. It includes the surface's relaxation afterwards, and no barrier to it was searched for.", "eV": {"r²SCAN+rVV10": 0.02, "HSE06-D3(BJ)": 0.03, "rev-vdW-DF2": -0.21, "RPBE": -0.28}, "agreement": "The slab's 3 methods with dispersion lie on both sides of zero, and span 0.24 eV.", "zero_point_term_to_add_eV": {"r²SCAN+rVV10": -0.04}}], "rate_constants": {"about": "log₁₀ of rates in s⁻¹ over one saddle at one site, by harmonic transition-state theory. Each takes its method's energies, and r²SCAN+rVV10's quantum vibrations of the atoms that the zero-point terms cover, with those under 50 cm⁻¹ raised to that. The spread is that of the methods with dispersion. It isn't the whole error, since tunnelling, other paths, anharmonic motion and the other atoms' entropy are left out. None is given where a barrier is too low for the theory, or from a molecule that the method binds by under 3kT. They haven't been checked against measurements, and aren't rates of growth or etching.", "tables": [{"of": "From the surface before the step over the saddle.", "rates": [{"celsius": 300, "log10_per_second": {"r²SCAN+rVV10": -1.7, "HSE06-D3(BJ)": -2.5, "rev-vdW-DF2": 1.1, "RPBE": 0.4}, "spread_in_decades": 3.6}, {"celsius": 400, "log10_per_second": {"r²SCAN+rVV10": 0.5, "HSE06-D3(BJ)": -0.2, "rev-vdW-DF2": 2.9, "RPBE": 2.3}, "spread_in_decades": 3.1}, {"celsius": 500, "log10_per_second": {"r²SCAN+rVV10": 2.2, "HSE06-D3(BJ)": 1.6, "rev-vdW-DF2": 4.3, "RPBE": 3.7}, "spread_in_decades": 2.7}]}]}, "states": {"about": "All of these are r²SCAN+rVV10's, unless a key names another method. An atom's number is its place in the cell, and a bonded neighbour is any atom within about 1.3 times the sum of the covalent radii, which at a saddle can be a mere contact. Energies count from the surface before the step, with any arriving gas far away. An imaginary wavenumber is from DFT's curvature along a direction that the optimiser's model gave, so its size is a lower limit. Stiff vibrations are the harmonic ones above 1300 cm⁻¹, of the atoms around the reacting bonds alone. Bader's charges are left out where their basins were doubtful, and on a slab with covalent bonds between like atoms, where their signs can mislead. Löwdin's are on another scale, and are too positive by the electrons that their orbitals miss, as their mean shows. Atoms' moments are Hirshfeld's. A slab's gap and edges are those of the whole thin slab at its k-points, surface states and underside included, so they aren't the material's own. Those points omit Γ, so they can overstate even the slab's gap, and serve only to compare states. Where a molecule has no bound empty level, its LUMO is a state of its box. The dipole is the whole cell's, and is positive where its positive end is on top.", "in_order": [{"state": "the surface before the step", "is": "a minimum", "energy_eV": 0.0, "lengths_Å": {"H89–H90": 4.0, "Ge5–H89": 1.54, "Ge1–H90": 1.54}, "stiff_vibrations_per_cm": [2033, 2038], "bonded_neighbours_Å": {"Ge1": "H90 1.54, Ge14 2.44, Ge10 2.44, Ge13 2.44", "Ge5": "H89 1.54, Ge18 2.44, Ge14 2.44, Ge17 2.44", "H89": "Ge5 1.54", "H90": "Ge1 1.54"}, "loewdin_charges_e": {"Ge1": 0.1, "Ge5": 0.1, "H89": -0.02, "H90": -0.02, "mean of all atoms": 0.03}, "gap_eV": {"r²SCAN+rVV10": 1.32, "HSE06-D3(BJ)": 1.65}, "band_edges_from_the_vacuum_eV": {"r²SCAN+rVV10": {"highest_filled": -4.62, "lowest_empty": -3.3}, "HSE06-D3(BJ)": {"highest_filled": -4.78, "lowest_empty": -3.13}}, "dipole_e_Å": 0.01}, {"state": "the path's start", "is": "a minimum", "energy_eV": 0.0, "lengths_Å": {"H89–H90": 4.0, "Ge5–H89": 1.54, "Ge1–H90": 1.54}}, {"state": "the saddle", "is": "a saddle", "energy_eV": 1.77, "lengths_Å": {"H89–H90": 0.9, "Ge5–H89": 2.01, "Ge1–H90": 2.01}, "angles_deg": {"Ge5–H89–H90": 134, "Ge1–H90–H89": 134}, "imaginary_wavenumber_per_cm": 86, "stiff_vibrations_per_cm": [1976], "bonded_neighbours_Å": {"Ge1": "Ge14 2.42, Ge13 2.45, Ge10 2.48", "Ge5": "Ge14 2.42, Ge17 2.45, Ge18 2.48", "H89": "H90 0.90", "H90": "H89 0.90"}, "loewdin_charges_e": {"Ge1": 0.02, "Ge5": 0.02, "H89": 0.01, "H90": 0.01, "mean of all atoms": 0.03}, "gap_eV": {"r²SCAN+rVV10": 0.52, "HSE06-D3(BJ)": 0.81}, "dipole_e_Å": -0.06}, {"state": "the path's end", "is": "a minimum", "energy_eV": 1.62, "lengths_Å": {"H89–H90": 0.75, "Ge5–H89": 3.16, "Ge1–H90": 3.16}, "stiff_vibrations_per_cm": [4335], "bonded_neighbours_Å": {"Ge1": "Ge10 2.43, Ge14 2.44, Ge13 2.44", "Ge5": "Ge18 2.43, Ge14 2.44, Ge17 2.44", "H89": "H90 0.75", "H90": "H89 0.75"}, "loewdin_charges_e": {"Ge1": 0.01, "Ge5": 0.01, "H89": 0.03, "H90": 0.03, "mean of all atoms": 0.03}, "moments_muB": {"cell": 0.0, "Ge1": 0.5, "Ge5": -0.5}, "gap_eV": {"r²SCAN+rVV10": 0.54, "HSE06-D3(BJ)": 0.86}, "dipole_e_Å": -0.05}, {"state": "the surface after the step", "is": "a minimum", "bonded_neighbours_Å": {"Ge1": "Ge13 2.49, Ge14 2.50, Ge10 2.50", "Ge5": "Ge14 2.41, Ge18 2.42, Ge17 2.42"}, "loewdin_charges_e": {"Ge1": -0.1, "Ge5": 0.2, "mean of all atoms": 0.03}, "gap_eV": {"r²SCAN+rVV10": 0.35, "HSE06-D3(BJ)": 0.66}, "band_edges_from_the_vacuum_eV": {"r²SCAN+rVV10": {"highest_filled": -4.75, "lowest_empty": -4.4}, "HSE06-D3(BJ)": {"highest_filled": -4.88, "lowest_empty": -4.22}}, "dipole_e_Å": -0.11}, {"state": "the leaving gas", "is": "a molecule of H₂", "lengths_Å": {"H89–H90": 0.74}, "stiff_vibrations_per_cm": [4431], "bonded_neighbours_Å": {"H89": "H90 0.74", "H90": "H89 0.74"}, "loewdin_charges_e": {"H89": 0.04, "H90": 0.04, "mean of all atoms": 0.04}, "homo_lumo_gap_eV": {"r²SCAN+rVV10": 10.91, "HSE06-D3(BJ)": 11.49}}]}, "structures": {"about": "Positions in Å of the reacting groups and the atoms that hold them, with the vacuum along +z. The slab is periodic in its plane, so two bonded atoms may be printed a cell apart. The minima and saddles are r²SCAN+rVV10's.", "the path's start": "Ge1 0.01 2.30 18.10; Ge5 2.01 5.77 18.10; Ge10 0.01 -0.01 17.32; Ge13 -1.99 3.46 17.31; Ge14 2.01 3.46 17.31; Ge17 0.01 6.92 17.31; Ge18 4.01 6.92 17.32; H89 2.01 5.76 19.64; H90 0.01 2.30 19.64", "the saddle": "Ge1 0.11 2.41 18.14; Ge5 1.97 5.63 18.14; Ge10 0.03 0.04 17.43; Ge13 -1.95 3.46 17.32; Ge14 2.05 3.43 17.13; Ge17 0.03 6.89 17.32; Ge18 3.98 6.89 17.43; H89 1.09 4.51 19.57; H90 0.65 3.73 19.57", "the path's end": "Ge1 0.02 2.29 18.13; Ge5 2.03 5.77 18.13; Ge10 0.01 -0.01 17.32; Ge13 -1.98 3.45 17.33; Ge14 2.00 3.46 17.36; Ge17 0.03 6.91 17.33; Ge18 4.01 6.92 17.32; H89 0.66 4.67 20.77; H90 0.30 4.02 20.76"}, "run_times": ["relaxations with the learned potential PET-MAD and D3(BJ) (90 atoms): 14 s on 8 vCPUs (Intel Xeon).", "search for the step's paths with the learned potential PET-MAD and D3(BJ) (90 atoms): 496 s on 16 vCPUs (AMD EPYC).", "r²SCAN+rVV10 relaxation in our DFT code, with the learned potential PET-MAD choosing the steps, 6 runs (88 to 90 atoms): 96 to 1,052 s each on 16 vCPUs (AMD EPYC, Intel Xeon).", "r²SCAN+rVV10 single point in our DFT code, with a search for lower electronic states, 9 runs (88 to 90 atoms): 208 to 987 s each on 16 vCPUs (AMD EPYC, Intel Xeon).", "r²SCAN+rVV10 search for saddles and their ends in our DFT code, with the learned potential PET-MAD choosing the steps (90 atoms): 1,657 s on 16 vCPUs (AMD EPYC).", "r²SCAN+rVV10 relaxation of a molecule in our DFT code, with the learned potential PET-MAD choosing the steps (2 atoms): 25 s on 8 vCPUs (AMD EPYC 9755).", "r²SCAN+rVV10 single point of a molecule in our DFT code, with a search for lower electronic states (2 atoms): 22 s on 8 vCPUs (AMD EPYC 9755).", "rev-vdW-DF2 single point of a molecule in our DFT code, with a search for lower electronic states (2 atoms): 11 s on 8 vCPUs (Intel Xeon).", "RPBE single point of a molecule in our DFT code, with a search for lower electronic states (2 atoms): 7 s on 8 vCPUs (Intel Xeon).", "HSE06-D3(BJ) single point of a molecule in our DFT code, with a search for lower electronic states (2 atoms): 11 s on 8 vCPUs (Intel Xeon).", "rev-vdW-DF2 single point in our DFT code, with a search for lower electronic states (90 atoms): 219 s on 16 vCPUs (AMD EPYC 9755).", "RPBE single point in our DFT code, with a search for lower electronic states (90 atoms): 116 s on 16 vCPUs (Intel Xeon).", "HSE06-D3(BJ) single point in our DFT code, with a search for lower electronic states (90 atoms): 2,383 s on 16 vCPUs (Intel Xeon).", "rev-vdW-DF2 single points on 3 structures in our DFT code, with a search for lower electronic states (90 atoms): 481 s on 16 vCPUs (AMD EPYC).", "RPBE single points on 3 structures in our DFT code, with a search for lower electronic states (90 atoms): 537 s on 16 vCPUs (AMD EPYC).", "HSE06-D3(BJ) single points on 3 structures in our DFT code, with a search for lower electronic states (90 atoms): 2,921 s on 32 vCPUs (AMD EPYC 9755).", "r²SCAN+rVV10 force constants by finite differences in our DFT code, 4 runs (88 to 90 atoms): 873 to 2,699 s each on 16 vCPUs (AMD EPYC, Intel Xeon).", "r²SCAN+rVV10 force constants by finite differences in our DFT code (2 atoms): 28 s on 8 vCPUs (Intel Xeon)."]}